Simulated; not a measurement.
{"formula": "KTl4Cl5", "space_group": "Immm", "property": "spin–orbit splittings at the band edges", "method": {"name": "r²SCAN with spin–orbit coupling", "program": "dft", "known_error": "In our tests on 11 semiconductors with no atom heavier than tellurium, r²SCAN's split-off energies were typically 5% under the measured ones (in Carrier and Wei, arXiv:cond-mat/0403409), while its gaps are usually too narrow, and its spin splittings have had only one test against measurement (Sakano et al., arXiv:1205.3005)."}, "notes": ["The bands, and so the gap, were made self-consistent with spin–orbit coupling, with no atom moved.", "The crystal has an inversion, which with time reversal keeps every level twofold, so no band's spins are split.", "Coordinates of k are in the reciprocal axes of the conventional cell.", "The remaining notes are on the crystal's structure and ground state.", "Without spin–orbit coupling, the gap in r²SCAN+rVV10 of a halide of Tl or Pb is typically about 10% too narrow.", "With spin–orbit coupling a gap in r²SCAN+rVV10 is usually too narrow, so it needn't be nearer the real one than the gap without."], "values": {"r²SCAN_gap_without_the_coupling_eV": 2.93, "r²SCAN_gap_with_the_coupling_eV": 2.69, "valence_top_at": "near k = (0, 0.5, 0)", "conduction_bottom_at": "zone-boundary point k = (0.5, 0.5, 0)", "valence_spin_splitting_meV": 0, "valence_spin_splitting_coefficient_α_eV_Å": 0, "conduction_spin_splitting_meV": 0, "conduction_spin_splitting_coefficient_α_eV_Å": 0}, "structure": {"cell": {"a": 4.456, "b": 6.331, "c": 22.552}, "sites": [["K", "2a", 0, 0, 0], ["Tl", "4i", 0, 0, 0.1979], ["Tl", "4i", 0, 0, 0.3996], ["Cl", "2d", 0.5, 0, 0.5], ["Cl", "4j", 0.5, 0, 0.0951], ["Cl", "4j", 0.5, 0, 0.2977]], "relaxed_in": "r²SCAN+rVV10", "starting_structure": "a calculated one from the Alexandria database"}, "ground_state": {"method": "r²SCAN+rVV10", "program": "dft", "energy_above_hull_meV_per_atom": 31, "magnetic_order": "none"}, "notes_on_the_results": {"notes": ["Without the coupling, neither edge is a threefold level that lies clear of the other bands, so no split-off energy is given."]}, "run_times": {"this_property": ["r²SCAN single point, 2 runs (10 atoms): 5 s (25 k-points) and 10 s (120 k-points) on 4 vCPUs (AMD EPYC).", "r²SCAN single point with band energies, 3 runs (10 atoms, 25 k-points): from 8 s (bands at 27 k-points) to 11 s (bands at 52 k-points) on 4 vCPUs (AMD EPYC), summing to 27 s.", "r²SCAN+SOC single point with band energies (10 atoms, 25 k-points, with a search for the band edges over many further k-points): 9 s on 16 vCPUs (AMD EPYC).", "Together these used 5.2 vCPU-minutes."]}}